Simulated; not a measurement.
{"formula": "RbThSe2Cl", "space_group": "P2_1/m", "property": "effective masses", "method": {"name": "r²SCAN+rVV10 without spin–orbit coupling or phonons, as the bare bands' conductivity masses, averaged over each edge's carriers at 300 K", "program": "The DFT code and BoltzTraP2 26.3.1"}, "notes": ["A carrier's mass is the harmonic mean over directions.", "The distance to the next band is the least at one k-point, among the states within 0.1 eV of the edge.", "Values are capped at 50 mₑ. A heavier mass is only rough, and the interpolation's noise can make it far too light.", "In reality an actinide's 5f bands are much changed by spin–orbit coupling and by correlation, which are left out, so the figures for any edge that is made of them are only a rough guide.", "Coordinates of k are in the reciprocal axes of the conventional cell.", "The remaining notes are on the crystal's structure and ground state.", "The gap in r²SCAN+rVV10 is typically 20 to 30% too narrow, by our tests."], "caution": "Some of these results are doubtful; see the notes after them.", "structure": {"cell": {"a": 9.144, "b": 4.304, "c": 9.198, "beta": 104.45}, "sites": [["Rb", "2e", 0.2429, 0.25, 0.3134], ["Th", "2e", 0.3318, 0.25, 0.8227], ["Se", "2e", 0.6461, 0.25, 0.375], ["Se", "2e", 0.6612, 0.25, 0.9538], ["Cl", "2e", 0.0296, 0.25, 0.7656]], "relaxed_in": "r²SCAN+rVV10", "starting_structure": "a calculated one from the Alexandria database"}, "values": {"electron_mass_mₑ": 1.1, "electron_masses_by_direction_mₑ": {"along b": 0.64, "along c": 0.89, "normal to the bc plane": "over 50"}, "electron_density_of_states_mass_mₑ": 1.8, "effective_density_of_conduction_states_at_300_K_per_cm3": 6.1e+19, "conduction_bottom_at": "zone-boundary point k = (0.5, 0, 0)", "distance_to_the_next_conduction_band_eV": 0.25, "hole_mass_mₑ": 3.6, "hole_masses_by_direction_mₑ": {"at 5° from c": 2.4, "along b": 3.2, "at 5° from the normal to the bc plane": 9.7}, "hole_density_of_states_mass_mₑ": 5.7, "effective_density_of_valence_states_at_300_K_per_cm3": 3.5e+20, "valence_top_at": "zone-boundary point k = (0.5, 0, −0.5)", "distance_to_the_next_valence_band_eV": 0.0}, "ground_state": {"method": "r²SCAN+rVV10", "program": "dft", "energy_above_hull_meV_per_atom": 62, "magnetic_order": "none"}, "notes_on_the_results": {"notes": ["Electrons, whose edge lies at the zone-boundary point k = (0.5, 0, 0): 0.64 mₑ along b, 0.89 along c and 50 normal to the bc plane, with a harmonic mean of 1.11. Their density-of-states mass, with all bands and valleys, is 1.80 mₑ. At the edge's own wavevector, the next band lies 0.32 eV higher. Among the states within 0.1 eV of the edge, that vertical distance falls to about 0.25 eV."], "on_the_method": {"known_error": "We have no test on bands as narrow as its holes', whose masses depend strongly on the functional, and whose real carriers often hop as small polarons."}}, "run_times": {"this_property": ["r²SCAN+rVV10 single point with band energies, 6 runs (10 atoms, 24 k-points): from 5 s (bands at 66 k-points) to 30 s (bands at 320 k-points) on 16 vCPUs, summing to 84 s.", "BoltzTraP2, band interpolation and Boltzmann transport (10 atoms, 7 bands, 613 irreducible k-points): 19 s on 4 vCPUs (Intel Xeon).", "Together these used 24 vCPU-minutes."]}}